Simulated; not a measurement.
{"formula": "Co3U2O8", "space_group": "Pnnm", "property": "electric field gradients and quadrupole couplings", "method": {"name": "r²SCAN+U (U = 2.3 eV on Co and 1 eV on uranium)", "program": "dft", "known_error": "In our tests on 74 crystals, none a known magnet or with a U, 83 quadrupole couplings lay typically 10% from the measured ones, but small ones can be far off, and in four salts with nearly degenerate d orbitals Fe's Mössbauer splittings were mostly 1.6 to 3 times too large."}, "notes": ["The gradients are for atoms at rest. Vzz is the tensor's principal value of largest size. A coupling is the size of eQVzz/h, for the isotope's tabulated quadrupole moment Q (Stone, IAEA, INDC(NDS)-0833, 2021). A site's number counts its element's sites in the structure's order.", "Spin–orbit coupling is left out, which can move the gradients at and beside U. In our tests it moved some heavy elements' by next to nothing, and Bi's in Bi₂Se₃ by over half.", "The gradients are those of the magnetic state, whose order, uneven filling of the orbitals or slight distortion can give a site a gradient or an asymmetry that the structure's symmetry forbids. Where it makes a site's atoms differ, the largest is given. An NQR line leaves out the hyperfine field of that order, which would split it.", "The remaining notes are on the crystal's structure and ground state.", "The ground state's moments on uranium are the spins alone, without the orbital moments that spin–orbit coupling brings. The real moments on uranium, and their order, may be quite different, or they may vanish.", "In our tests on oxides, the gap in r²SCAN with a U missed measured ones by 0.5 eV on average, and was about as often too wide as too narrow.", "With spin–orbit coupling a gap in r²SCAN+U is usually too narrow, so it needn't be nearer the real one than the gap without.", "r²SCAN+U can choose the wrong magnetic order, or give one to a crystal that really has none."], "caution": "The crystal's structure or ground state is in some doubt; see the notes after the results.", "values": {"sites": {"Co1": {"Vzz_1e21_V_per_m2": 11.0, "asymmetry": 0.08, "Vzz_axis": "along c", "isotope": "59Co", "quadrupole_coupling_size_MHz": 112, "highest_NQR_line_MHz": 23.9}, "Co2": {"Vzz_1e21_V_per_m2": 9.94, "asymmetry": 0.18, "Vzz_axis": "at 54° to its shortest bond (to O)", "isotope": "59Co", "quadrupole_coupling_size_MHz": 101, "highest_NQR_line_MHz": 21.6}, "U": {"Vzz_1e21_V_per_m2": null}, "O1": {"Vzz_1e21_V_per_m2": -3.36, "asymmetry": 0.18, "isotope": "17O", "quadrupole_coupling_size_MHz": 2.08, "highest_NQR_line_MHz": 0.619}, "O2": {"Vzz_1e21_V_per_m2": -2.08, "asymmetry": 0.17, "isotope": "17O", "quadrupole_coupling_size_MHz": 1.29, "highest_NQR_line_MHz": 0.384}, "O3": {"Vzz_1e21_V_per_m2": -1.39, "asymmetry": 0.65, "isotope": "17O", "quadrupole_coupling_size_MHz": 0.86, "highest_NQR_line_MHz": 0.241}}}, "structure": {"cell": {"a": 5.123, "b": 10.349, "c": 6.121}, "sites": [["Co", "2a", 0, 0, 0], ["Co", "4f", 0, 0.5, 0.2388], ["U", "4g", 0.4571, 0.2676, 0], ["O", "4g", 0.1989, 0.4111, 0], ["O", "4g", 0.3195, 0.9017, 0], ["O", "8h", 0.2036, 0.1493, 0.2318]], "relaxed_in": "r²SCAN+U (U = 2.3 eV on Co and 1 eV on uranium)", "starting_structure": "a measured one from the Crystallography Open Database"}, "ground_state": {"method": "r²SCAN+U", "program": "dft", "energy_above_hull_meV_per_atom": 19, "magnetic_order": "antiferromagnetic"}, "notes_on_the_results": {"notes": ["In 10²¹ V/m², Vzz comes out as +25.1 (asymmetry 0.26) at U. That isn't given as a value, since the f shell may be partly filled, and this calculation can't be relied on for which of its orbitals are filled.", "By Löwdin's projections, Co1's d orbitals hold 7.21 electrons, and dxy + dx²−y² − (dxz + dyz)/2 − dz² is +0.13, with z along the axis of Vzz; Co2's d orbitals hold 7.23 electrons, and dxy + dx²−y² − (dxz + dyz)/2 − dz² is +0.37, with z along the axis of Vzz. These counts move charge from anions to cations, so they compare only between sites with like neighbours, and to about 0.03 electron. A positive imbalance makes Vzz more positive, but uneven p orbitals, which aren't counted, often outweigh it.", "The remaining notes are on the crystal's structure and ground state.", "The electrons with a U may settle in several states, and this is the lowest that a search found in this cell.", "The ground state's band edges weren't searched for again with spin–orbit coupling, so its gap with that may be too wide."]}, "run_times": {"this_property": ["r²SCAN+U single point with electric field gradients (52 atoms, 72 k-points, spin-polarised): 3.5 min on 16 vCPUs (AMD EPYC).", "r²SCAN+U single point (52 atoms, 72 k-points, spin-polarised): 4.7 min on 16 vCPUs (AMD EPYC).", "Together these used 2.2 vCPU-hours."]}}